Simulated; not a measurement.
{"formula": "Ca2Ir2In", "space_group": "Immm", "property": "relaxed structure and formation energy", "method": {"name": "r²SCAN", "program": "our DFT code", "known_error": "On alloys and other crystals with few anions or none in our tests, it missed measured formation enthalpies by 0.05 eV per atom and volumes by 1.5% on average. Its competing phases and elements may have used any of our builds. Put on one zero, their energies agreed within 0.13 meV per atom in nine of ten, but about one magnetic run in fifty ended in another state."}, "notes": ["A learned potential took the relaxation's first steps, and DFT finished it. No distortion of lower symmetry was looked for, except any that an order of spins or orbitals brings, so the crystal may be unstable against one.", "The values with spin–orbit coupling rest on a further run, with no atom moved. All the others leave it out. In our tests on six compounds, our DFT code and VASP differed by 0.01 eV per atom on average in the coupling's effect on the formation energy.", "The hull is built from a list of measured and predicted phases of these elements, in the same method. Most of those were relaxed by a learned potential and then loosely by DFT, which in a few left the potential's cell as it was.", "In our tests the cohesive energies of 22 transition metals missed by 0.4 eV per atom on average, and a compound carries its elements' errors in proportion.", "The states at the Fermi level are averaged over about 0.1 eV.", "The formation energy is relative to fcc Ca, fcc Ir and tetragonal In.", "Our list of phases has no other structure of this formula, so none was compared."], "values": {"formation_energy_eV_per_atom": -0.549, "energy_above_hull_meV_per_atom": 12, "cohesive_energy_eV_per_atom": 4.71, "band_gap_eV": 0.0, "states_at_fermi_level_per_eV_per_atom": 0.36, "unenhanced_sommerfeld_coefficient_mJ_per_K2_per_mol_of_atoms": 0.85, "density_g_per_cm3": 8.75, "volume_Å3_per_atom": 21.99, "magnetic_order": "none", "formation_energy_with_spin_orbit_eV_per_atom": -0.536, "band_gap_with_spin_orbit_eV": 0.0, "states_at_fermi_level_with_spin_orbit_per_eV_per_atom": 0.49, "dimensions_of_bonding": 3, "is_polar": false, "nearest_neighbours_Å": {"Ir–Ir": 2.49, "Ir–In": 2.72, "Ca–Ir": 3.06}, "neighbours": {"Ca": "6 Ir (4 at 3.06 and 2 at 3.09 Å), 4 In (2 at 3.37 and 2 at 3.43 Å) and 5 Ca (1 at 3.58 and 4 at 3.71 Å)", "Ir": "1 Ir at 2.49 Å, 2 In at 2.72 Å and 6 Ca (4 at 3.06 and 2 at 3.09 Å)", "In": "4 Ir at 2.72 Å and 8 Ca (4 at 3.37 and 4 at 3.43 Å)"}, "lowest_mixture_of_other_formulas": [{"formula": "CaIr2", "space_group": "P6_3/mmc", "share_of_atoms": 0.6, "formation_energy_eV_per_atom": -0.545, "structure_is_by_analogy": true}, {"formula": "CaIn", "space_group": "I4/mmm", "share_of_atoms": 0.4, "formation_energy_eV_per_atom": -0.586, "structure_is_from": "the Materials Project"}], "energy_above_that_mixture_meV_per_atom": 12}, "structure": {"cell": {"a": 4.286, "b": 5.849, "c": 8.771}, "sites": [["Ca", "4i", 0, 0, 0.296], ["Ir", "4g", 0, 0.2867, 0], ["In", "2b", 0, 0.5, 0.5]], "relaxed_in": "r²SCAN", "before_relaxation": {"source": "a calculated one from the Alexandria database", "space_group": "Immm", "cell": {"a": 4.311, "b": 5.904, "c": 8.814}, "sites": [["Ca", "4i", 0, 0, 0.296], ["Ir", "4g", 0, 0.2867, 0], ["In", "2b", 0, 0.5, 0.5]]}}, "notes_on_the_results": {"notes": ["The relaxed crystal is itself among the listed phases, one from Alexandria.", "No lower state came from starting with parallel spins."]}, "run_times": {"relaxation_and_ground_state": ["The learned potential PET-MAD, first guess at the structure, which DFT may not use (5 atoms): 10 s on 4 vCPUs (AMD EPYC).", "Our DFT code, r²SCAN single point, 5 runs (5 atoms): from 8 s (96 k-points, spin-polarised) to 15 s (864 k-points) on 4 vCPUs (AMD EPYC), summing to 53 s.", "Our DFT code, r²SCAN relaxation (5 atoms, 432 k-points, 6 steps): 17 s on 4 vCPUs (AMD EPYC).", "Our DFT code, r²SCAN single point with band energies (5 atoms, 576 k-points, bands at 322 k-points): 16 s on 4 vCPUs (AMD EPYC).", "Our DFT code, r²SCAN single point with density of states (5 atoms, 256 k-points, 2,048-point k-mesh for the density of states): 13 s on 4 vCPUs (AMD EPYC).", "Our DFT code, r²SCAN+SOC single point with density of states (5 atoms, 256 k-points, 2,048-point k-mesh for the density of states): 33 s on 16 vCPUs (AMD EPYC).", "Together these used 16 vCPU-minutes."]}}